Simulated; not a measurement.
{"formula": "WAl4", "space_group": "Cm", "property": "vacancy", "of": {"defect": "Al vacancy", "site": ["Al", "4b", 0.4671, 0.2496, 0.9212], "charge": 0}, "method": {"name": "r²SCAN supercell, relaxed in a fixed cell", "program": "dft", "known_error": "In 25 pure metals the vacancy's energy was 0.3 eV from the measured one on average and up to 1.1 eV off; no alloy or metallic compound was checked, and of magnetic compounds only two oxides, whose O vacancies were 0.3 and 0.9 eV too high."}, "notes": ["It is in a supercell of 60 atoms that repeats every 10.5 Å.", "In the compound the chemical potential of Al is at most its element's, and wherever it is lower, the vacancy costs less by as much.", "An element's sites are numbered in the order in which the structure lists them.", "The values leave out spin–orbit coupling."], "values": {"formation_energy_with_its_atom_put_in_its_element_eV": 1.79, "the_same_with_no_atom_moved_eV": 2.32, "element_as": "fcc Al (space group Fm-3m)", "change_of_net_moment_muB": 0.0}, "structure": {"cell": {"a": 5.242, "b": 17.69, "c": 5.201, "beta": 99.76}, "sites": [["W", "2a", 0, 0, 0], ["W", "4b", 0.1609, 0.3634, 0.6634], ["Al", "2a", 0.4862, 0, 0.8404], ["Al", "2a", 0.8431, 0, 0.4791], ["Al", "4b", 0.1749, 0.1181, 0.7762], ["Al", "4b", 0.2986, 0.2341, 0.4129], ["Al", "4b", 0.3165, 0.3753, 0.1872], ["Al", "4b", 0.3359, 0.0769, 0.3029], ["Al", "4b", 0.4671, 0.2496, 0.9212]], "relaxed_in": "r²SCAN", "starting_structure": "a calculated one from the Materials Project"}, "ground_state": {"method": "r²SCAN", "program": "dft", "energy_above_hull_meV_per_atom": 34, "magnetic_order": "none"}, "notes_on_the_results": {"notes": ["Of the sites that DFT relaxed, the cheapest is Al7.", "Relaxing moves the nearest atoms: 9 Al by between 1.11 Å inwards and 0.05 Å outwards; 2 W by 0.12 Å outwards on average. The distances that shorten by 0.4 Å or more, to under 3.6 Å, are 1 Al–Al from 3.61 to 2.81 Å, 1 Al–Al from 3.41 to 2.84 Å and 1 Al–Al from 4.03 to 3.06 Å.", "A learned potential (PET-OMat) gave DFT its first guesses, and found no other low minimum by pushing the atoms around this vacancy. From the undistorted crystal, DFT reached the same energy. Also relaxed: Al4, at the same energy (its largest move is Al's 1.54 Å and its shortest new contact is Al–Al at 2.69 Å); Al6, 0.56 eV higher (its largest move is Al's 0.55 Å and its shortest new contact is W–W at 2.69 Å); Al3, 0.75 eV higher (its largest move is Al's 0.63 Å and its shortest new contact is Al–Al at 3.13 Å); Al5, 0.88 eV higher. Part of that comparison is only on the relaxation's coarser k-points. Further sites were relaxed only with that potential, which puts Al2 and Al1 higher, though it can misrank them."]}, "run_times": {"this_property": ["The learned potential PET-OMat, relaxations of a supercell with a vacancy (59 atoms, 7 defect positions): 51 s on 16 vCPUs (AMD EPYC).", "r²SCAN relaxation in a fixed cell, 10 runs (3×3×3 k-mesh): from 49 s (59 atoms, 5 steps) to 1.8 min (59 atoms, 10 steps) on 16 vCPUs (AMD EPYC), summing to 12 min.", "r²SCAN single point, 26 runs: from 34 s (59 atoms, 3×3×3 k-mesh) to 3.0 min (59 atoms, 168 k-points) on 16 vCPUs (AMD EPYC), summing to 33 min.", "r²SCAN single point (15 atoms, 108 k-points): 19 s on 4 vCPUs (AMD EPYC).", "Together these used 12 vCPU-hours.", "Its runs, timed or not, include those on the perfect crystal, but not any shared ones behind its element's energy."]}}